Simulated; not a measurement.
{"formula": "KNOF2", "space_group": "Pnma", "property": "electronic permittivity and Born charges", "method": {"name": "HSE06 perturbation theory, with the ions held, on the structure from r²SCAN", "program": "dft", "known_error": "In our tests of HSE06 on 19 crystals without moments, the electronic permittivity was typically 2% from the measured one, and at worst 35% too low."}, "notes": ["The indices and the reflectance, at normal incidence, hold well below the gap and above the vibrations, and the polarisability is by Clausius and Mossotti's relation. A single permittivity is a mean over directions, and the single index and the reflectance follow from the mean electronic permittivity. The principal indices are listed lowest first, and the birefringence is their spread.", "Tensors have x along a and y in the plane of a and b, and a Born tensor is that of the atom at its site's listed position, with a row for each direction of the field.", "The structure's stability wasn't tested in HSE06.", "The remaining notes are on the crystal's structure and ground state.", "The gap in r²SCAN is typically 20 to 30% too narrow, by our tests."], "caution": "The crystal's structure or ground state is in some doubt; see the notes after the results.", "values": {"electronic_permittivity": 2.18, "refractive_index": 1.48, "principal_refractive_indices": [1.428, 1.462, 1.534], "birefringence": 0.106, "reflectance_below_the_gap": 0.037, "electronic_polarisability_Å3_per_formula_unit": 5.28, "electronic_permittivity_tensor": [[2.04, 0, 0], [0, 2.35, 0], [0, 0, 2.14]], "born_charges_e": [{"site": "K", "mean": 1.18, "tensor": [[1.07, 0, 0.07], [0, 1.27, 0], [-0.14, 0, 1.2]]}, {"site": "N", "mean": 1.68, "tensor": [[0.86, 0, 1.18], [0, 1.71, 0], [0.18, 0, 2.47]]}, {"site": "O", "mean": -0.46, "tensor": [[0.25, 0, -0.86], [0, 0.07, 0], [0.31, 0, -1.7]]}, {"site": "F", "mean": -1.2, "tensor": [[-1.09, 0.23, -0.07], [0.43, -1.52, 0.27], [-0.19, 0.36, -0.99]]}]}, "structure": {"cell": {"a": 6.838, "b": 6.279, "c": 7.309}, "sites": [["K", "4c", 0.1152, 0.25, 0.1172], ["N", "4c", 0.0191, 0.25, 0.7117], ["O", "4c", 0.0485, 0.25, 0.5628], ["F", "8d", 0.1739, 0.0186, 0.8156]], "relaxed_in": "r²SCAN", "starting_structure": "a calculated one from the Materials Project"}, "ground_state": {"method": "r²SCAN", "program": "dft", "energy_above_hull_meV_per_atom": 0, "magnetic_order": "none"}, "notes_on_the_results": {"notes": ["The remaining notes are on the crystal's structure and ground state.", "The crystal's relaxation moved far from the starting structure."]}, "run_times": {"this_property": ["HSE06 single point (20 atoms, 8 k-points): 9 s on 16 vCPUs (Intel Xeon).", "HSE06 DFPT permittivity and Born charges with their ground state (20 atoms, 8 k-points, further k-points of its own for the field's response): 50 s on 16 vCPUs (AMD EPYC).", "Together these used 16 vCPU-minutes."]}}